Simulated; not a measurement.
{"formula": "HfTi2Pd4As4", "space_group": "Pm", "property": "electric field gradients and quadrupole couplings", "method": {"name": "r²SCAN", "program": "dft", "known_error": "In our tests on 74 crystals, 83 quadrupole couplings of various elements lay typically 10% from the measured ones, and within 25% four times in five, though small ones can be far off."}, "notes": ["The gradients are for atoms at rest. Vzz is the tensor's principal value of largest size. A coupling is the size of eQVzz/h, for the isotope's tabulated quadrupole moment Q (Stone, IAEA, INDC(NDS)-0833, 2021). A site's number counts its element's sites in the structure's order.", "Spin–orbit coupling is left out, which can move the gradients at and beside Hf. In our tests it moved some heavy elements' by next to nothing, and Bi's in Bi₂Se₃ by over half."], "caution": "Some of these results are doubtful; see the notes after them.", "values": {"sites": {"Hf": {"Vzz_1e21_V_per_m2": 9.56, "asymmetry": 0.77, "isotope": "177Hf", "quadrupole_coupling_size_MHz": 779, "highest_NQR_line_MHz": 156}, "Ti1": {"Vzz_1e21_V_per_m2": -1.46, "asymmetry": 0.06, "isotope": "49Ti", "quadrupole_coupling_size_MHz": 8.69, "highest_NQR_line_MHz": 1.86}, "Ti2": {"Vzz_1e21_V_per_m2": -1.97, "asymmetry": 0.04, "isotope": "49Ti", "quadrupole_coupling_size_MHz": 11.7, "highest_NQR_line_MHz": 2.52}, "Pd1": {"Vzz_1e21_V_per_m2": null}, "Pd2": {"Vzz_1e21_V_per_m2": null}, "Pd3": {"Vzz_1e21_V_per_m2": null}, "Pd4": {"Vzz_1e21_V_per_m2": null}, "As1": {"Vzz_1e21_V_per_m2": 8.75, "asymmetry": 0.29, "Vzz_axis": "towards a neighbouring Pd", "isotope": "75As", "quadrupole_coupling_size_MHz": 65.8, "highest_NQR_line_MHz": 33.3}, "As2": {"Vzz_1e21_V_per_m2": 4.48, "asymmetry": 0.9, "Vzz_axis": "at 28° to its shortest bond (to Pd)", "isotope": "75As", "quadrupole_coupling_size_MHz": 33.7, "highest_NQR_line_MHz": 19.0}, "As3": {"Vzz_1e21_V_per_m2": -3.54, "asymmetry": 0.31, "Vzz_axis": "along b", "isotope": "75As", "quadrupole_coupling_size_MHz": 26.6, "highest_NQR_line_MHz": 13.5}, "As4": {"Vzz_1e21_V_per_m2": 12.7, "asymmetry": 0.99, "isotope": "75As", "quadrupole_coupling_size_MHz": 95.3, "highest_NQR_line_MHz": 54.9}}}, "structure": {"cell": {"a": 6.401, "b": 3.852, "c": 7.615, "beta": 90.65}, "sites": [["Hf", "1a", 0, 0, 0], ["Ti", "1b", 0.0861, 0.5, 0.379], ["Ti", "1b", 0.5797, 0.5, 0.5044], ["Pd", "1a", 0.3962, 0, 0.2529], ["Pd", "1a", 0.9058, 0, 0.6301], ["Pd", "1b", 0.1802, 0.5, 0.7515], ["Pd", "1b", 0.6894, 0.5, 0.1229], ["As", "1a", 0.3154, 0, 0.5697], ["As", "1a", 0.8019, 0, 0.3202], ["As", "1b", 0.2844, 0.5, 0.0701], ["As", "1b", 0.7546, 0.5, 0.8038]], "relaxed_in": "r²SCAN", "starting_structure": "a calculated one from the Open Quantum Materials Database"}, "ground_state": {"method": "r²SCAN", "program": "dft", "energy_above_hull_meV_per_atom": 19, "magnetic_order": "none"}, "notes_on_the_results": {"notes": ["In 10²¹ V/m², Vzz comes out as +1.51 (asymmetry 0.60) at Pd1, +2.56 (asymmetry 0.56) at Pd2, −3.09 (asymmetry 0.35) at Pd3 and −3.59 (asymmetry 0.29) at Pd4. That isn't given as a value, since it's what is left of large parts that cancel, on which our codes have disagreed.", "By Löwdin's projections, As1's p orbital along the axis of Vzz holds 1.22 electrons, and the two across it 1.31 each on average; As2's p orbital along the axis of Vzz holds 1.29 electrons, and the two across it 1.32 each on average; As4's p orbital along the axis of Vzz holds 1.16 electrons, and the two across it 1.28 each on average. These counts move charge from anions to cations, so they compare only between sites with like neighbours, and to about 0.03 electron. In our tests an imbalance of under 0.2 electron followed the gradient poorly.", "At Hf, Ti1 and Ti2, a coarser mesh of k-points may change the gradient by up to a quarter, or by 0.04 × 10²¹ V/m² where it is small.", "Where the asymmetry is near 1, Vzz's sign and axis say little."]}, "run_times": {"this_property": ["r²SCAN single point with electric field gradients, 2 runs (11 atoms): 28 s (480 k-points) and 62 s (1,008 k-points) on 16 vCPUs (AMD EPYC).", "r²SCAN single point (11 atoms, 480 k-points): 39 s on 16 vCPUs (AMD EPYC).", "Together these used 34 vCPU-minutes."]}}